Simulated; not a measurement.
{"formula": "Y3RhPd2In2Sn", "space_group": "Amm2", "property": "plasma frequency and Fermi velocity", "method": {"name": "r²SCAN", "program": "The DFT code and BoltzTraP2 26.3.1", "known_error": "In our tests on 28 metals, its plasma frequencies missed the measured ones by 13% in the median and were mostly too high, most of all in the magnets Fe and FeSn, at 1.7 and 2.6 times the measured."}, "notes": ["BoltzTraP2 interpolated the bands from 190 irreducible k-points. The sums over the Fermi surface are at 300 K, without spin–orbit coupling. The plasma frequency is Drude's, unscreened. All electrons are taken to have one mean free path λ, which isn't calculated. Correlations that make electrons heavier are left out."], "values": {"plasma_frequency_eV": 3.31, "rms_fermi_velocity_1e5_m_per_s": 3.52, "resistivity_times_mean_free_path_1e-16_ohm_m2": 18.3, "lowest_plasma_frequency_eV": 2.68, "highest_plasma_frequency_eV": 4.15, "resistivity_times_mean_free_path_along_best_axis_1e-16_ohm_m2": 11.0, "resistivity_times_mean_free_path_along_worst_axis_1e-16_ohm_m2": 28.1}, "structure": {"cell": {"a": 3.797, "b": 13.293, "c": 7.672}, "sites": [["Y", "2a", 0, 0, 0], ["Y", "4d", 0, 0.2014, 0.3955], ["Rh", "2a", 0, 0, 0.5891], ["Pd", "4e", 0.5, 0.1661, 0.0991], ["In", "4e", 0.5, 0.1294, 0.7279], ["Sn", "2b", 0.5, 0, 0.3391]], "relaxed_in": "r²SCAN", "starting_structure": "a calculated one from the Open Quantum Materials Database"}, "ground_state": {"method": "r²SCAN", "program": "dft", "energy_above_hull_meV_per_atom": 6, "magnetic_order": "none"}, "notes_on_the_results": {"notes": ["The plasma frequency is 4.15 eV along a, 2.90 along b and 2.68 along c, with a root mean square of 3.31. On their own k-mesh, these sums have 0.72 states per eV and atom at the Fermi level.", "The resistivity times λ is 11.0 × 10⁻¹⁶ Ω m² along a, 27.0 along b and 28.1 along c, with a harmonic mean of 18.3."]}, "run_times": {"this_property": ["r²SCAN single point with band energies (9 atoms, 210 k-points, bands at 79 k-points): 34 s on 4 vCPUs (AMD EPYC).", "r²SCAN single point with band energies, 2 runs (9 atoms, 210 k-points): 17 s (bands at 190 k-points) and 28 s (bands at 320 k-points) on 16 vCPUs (AMD EPYC).", "BoltzTraP2, band interpolation and Boltzmann transport, 2 runs (9 atoms, 6 bands): 4 s (79 irreducible k-points) and 4 s (190 irreducible k-points) on 4 vCPUs (Intel Xeon).", "Together these used 15 vCPU-minutes."]}}